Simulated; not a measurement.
{"formula": "NdCoIn5", "space_group": "P4/mmm", "property": "orbital make-up of the electronic states", "method": {"name": "r²SCAN, with Löwdin's projections of the states", "program": "our DFT code", "known_error": "In our tests on 61 crystals, our DFT code and VASP agreed within 0.05 eV on a centre and 1 point on a share nine times in ten, but another choice of orbitals often changes a share by 10 to 60% of itself, and typically moves a centre by 0.1 eV, or by 0.3 for an early metal's d and 0.7 for a metal's p."}, "notes": ["Our DFT code projects the states on free atoms' orbitals, made orthogonal by Löwdin's method, and our own script averages over energy, so counts and shares are approximate.", "A shell's centre is the mean energy of the middle 80% of its filled states, over all its element's atoms, and its marks are the means around their 10% and 90% points. Its count includes its share of the bonds, so a formally empty shell has one too.", "Energies are from the Fermi level, and states are counted down to −12 eV, or −17 for Nd 5d, In 5s and In 5p. A shell may have gaps between its marks, so its centre is a mean and needn't be a level. Weight in a distant band can pull a mark far out, and the centre too.", "Densities of states are of both spins, and are converged to about 5%, except beside narrow peaks and in dips. Those at the Fermi level are averaged over about 0.1 eV, so beside a steep edge they take in its tail.", "The rest of the states lies in shells that aren't named, such as most elements' outer s, or in no orbital, as between the atoms. Most metals' empty p shells aren't projected on, so their neighbours' counts and shares take in part of that weight.", "The d shell of Nd is wide enough to take in part of the neighbours' states, so its weight in the filled states and at the Fermi level can be too high.", "These states are calculated without spin–orbit coupling, which would split In 5p.", "The remaining notes are on the crystal's structure and ground state.", "Nd is calculated as trivalent, with its 4f electrons held in the core, so their moment and levels are left out. Its PAW file is pslibrary's, regenerated with an added f projector that was set by agreement with VASP.", "r²SCAN puts the magnetic metals Cr, Fe and Co too low in energy beside many of their compounds, so one that has been made can seem unstable, most of all where that element is among its competing phases."], "caution": "The crystal's structure or ground state is in some doubt; see the notes after the results.", "structure": {"cell": {"a": 4.584, "c": 7.558}, "sites": [["Nd", "1a", 0, 0, 0], ["Co", "1b", 0, 0, 0.5], ["In", "1c", 0.5, 0.5, 0], ["In", "4i", 0, 0.5, 0.3112]], "relaxed_in": "r²SCAN", "starting_structure": "a calculated one from the Materials Project"}, "values": {"filled_shells": {"Nd 5d": {"electrons_per_atom": 2.6, "centre_eV": -2.39, "lower_mark_eV": -6.0, "upper_mark_eV": -0.6}, "Co 3d": {"electrons_per_atom": 8.0, "centre_eV": -1.37, "lower_mark_eV": -2.5, "upper_mark_eV": -0.6}, "In 5s": {"electrons_per_atom": 1.1, "centre_eV": -5.74, "lower_mark_eV": -8.6, "upper_mark_eV": -2.6}, "In 5p": {"electrons_per_atom": 2.0, "centre_eV": -3.2, "lower_mark_eV": -7.3, "upper_mark_eV": -0.9}}, "states_at_the_fermi_level_per_eV_per_atom": 0.32, "mean_states_per_eV_per_atom_in_ranges_from_the_fermi_level": {"−1.5 to 0 eV": 0.78, "−0.3 to 0 eV": 0.35, "0 to 0.3 eV": 0.36, "0 to 1.5 eV": 0.45}, "shares_at_the_fermi_level_percent": {"In 5p": 40, "Co 3d": 32, "Nd 5d": 17, "In 5s": 8, "the rest": 3}, "states_at_the_fermi_level_per_eV_per_atom_of_its_element": {"Nd 5d": 0.39, "Co 3d": 0.72, "In 5s": 0.034, "In 5p": 0.18}}, "ground_state": {"method": "r²SCAN", "program": "our DFT code", "energy_above_hull_meV_per_atom": 4, "magnetic_order_without_4f_moments": "antiferromagnetic", "kind_of_order_is_decided_in_this_method": false}, "notes_on_the_results": {"notes": ["Within 1.5 eV of the Fermi level the density of states, per eV and atom and averaged over about 0.1 eV, is highest (1.62) at −1.10 eV. It stays above half of that from −1.33 to −0.88 eV. Within 1.5 eV of the Fermi level it is lowest (0.32) at the Fermi level.", "The remaining notes are on the crystal's structure and ground state.", "The magnetic order is undecided, since the lowest states are too close to rank with confidence. Only some starts reach its moments, and DFT often gives such a metal moments that the real one lacks, so this one's may not be real."]}, "run_times": {"this_property": ["Our DFT code, r²SCAN single point with density of states (14 atoms, 180 k-points, 900-point k-mesh for the density of states, spin-polarised): 43 s on 16 vCPUs (AMD EPYC)."]}}